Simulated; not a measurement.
{"material": "amorphous SiO₂/largely crystalline HfO₂ with an oxide layer of 75% Ga and 25% Nb", "family": "dipole layers between amorphous silica and largely crystalline hafnia", "design": {"dopant": "Nb", "codopant": "Ga", "share": 75}, "added_cations_1e14_per_cm2": {"Ga": 5.44, "Nb": 1.81}, "method": "Learned potentials made this structure. NEP89 quenched the two films, and PET-MAD relaxed them, and then, with every mass set to 25 u, melted the middle of the stack at 5000 K, held it at 3200 K for 4.5 ps, cooled it to 1400 K in 9 ps and then to 100 K, and relaxed it. r²SCAN at 500 eV (PAW, Γ point, dipole correction) then relaxed it for up to 12 steps, towards 0.12 eV/Å. Atoms tagged 0 stayed where the potentials put them, and those tagged 2 moved as one body. The undoped stacks' and crystalline oxides' values were calculated beforehand in the DFT code, with the same PAW files. A threshold shift is the vacuum step of a blank, which is the same stack with a layer of HfO₂, less this stack's.", "check_against_measurements": "This method missed its check: for six elements, differences between mean shifts were 0.32 V off, where 0.25 was allowed and predicting no change gives 0.44. That supports a large change's direction, and not its size. The other quantities are unchecked. No measured shift was compared for Ga. No measured shift was compared for Nb.", "limits": "There is no silicon channel, gate metal or fixed charge, and the layer was put at the interface by hand. The potentials have no explicit long-range electrostatics. PET-MAD's energies favour large dipoles more than r²SCAN's do, so it probably exaggerates differences between layers. The slab's free faces can set its gap. The melt's height is fixed by an assumed volume for each oxide, which the added thickness mostly repeats.", "note": "This is one small glass. Its step scatters from glass to glass by 0.6 to 1.2 V, depending on the layer, so only the mean of many is a prediction. A state's shares are as the DFT code divides it among the atoms, and another division would give other shares.", "zero_of_the_shifts": "The blank only adds HfO₂ to HfO₂, which should shift nothing, yet its vacuum step lies 0.26 ± 0.05 V from that of the stack with no layer, for an unknown cause. So the zero of these shifts is unsure by about that much, and those from the blank were mostly more negative than the measured ones.", "threshold_shift_of_all_cells_V": {"mean": 0.107, "standard_error": 0.062, "cells": 126, "mean_from_the_stack_with_no_layer": 0.369}, "r2SCAN": {"vacuum_step_hafnia_less_silica_eV": -1.709, "slab_gap_eV": 3.501, "highest_filled_state_shares": {"O": 0.96, "Si": 0.0, "Hf": 0.04, "Ga": 0.0, "Nb": 0.0}, "lowest_empty_state_shares": {"O": 0.34, "Si": 0.02, "Hf": 0.02, "Ga": 0.0, "Nb": 0.62}, "threshold_shift_V": 0.414, "largest_force_left_eV_per_angstrom": 0.083, "dopants": {"Ga": {"effective_coordination_number": 3.89, "oxygen_bond_angstrom": 1.848, "share_of_its_oxygens_on_Si": 0.38, "share_of_its_oxygens_on_Hf": 0.67}, "Nb": {"effective_coordination_number": 4.25, "oxygen_bond_angstrom": 1.896, "share_of_its_oxygens_on_Si": 0.33, "share_of_its_oxygens_on_Hf": 0.56}}, "Si_O_Si_bridges": 42, "oxygens_on_one_Si": 12, "O_O_bonds": 0}, "structure_from_the_learned_potentials": {"cell_angstrom": [10.5, 10.5, 29.0], "elements": "O O Si O O O O Si O O O Si O O O Si O Si Si O O O O O O O Si O Si Si O O O Si O O Si O Si O Si O O O O Si O O Si O Si O O O O Si O O Si O O Si Si O O Si Si O Si Si O O O O Hf O O O O O O O O O Hf Hf O Hf Hf O O Hf O Hf O O O Hf O Hf Hf O O O O O O Hf Hf O O O Hf Hf O O Hf O Hf O O Hf O O O Hf O O O O Hf Hf O Hf O O O Hf O O O O Hf Hf Ga O O Ga Nb O Ga Nb O Ga O O Ga O O O Ga O O O O O", "tags": "1000100110000110010010110010011010101111100110011111001110000100111100112212111222122212111221121121212122212211121212112222122111122211211121211111111111111111111111", "positions_angstrom": [[6.381, 9.212, 9.993], [10.329, 9.98, 5.552], [3.38, 1.358, 6.255], [6.757, 5.049, 8.449], [0.547, 9.415, 10.199], [6.169, 8.656, 5.752], [4.841, 9.188, 7.934], [4.184, 7.093, 10.991], [8.133, 5.982, 12.542], [3.032, 5.545, 5.327], [8.821, 7.913, 5.628], [7.364, 7.682, 6.295], [7.902, 3.769, 6.48], [7.999, 7.212, 10.254], [2.786, 2.417, 10.277], [0.332, 0.782, 6.37], [10.494, 8.426, 7.66], [4.008, 2.104, 9.296], [10.331, 9.633, 8.75], [9.469, 2.91, 8.476], [9.232, 4.847, 10.496], [4.723, 3.605, 9.076], [5.162, 5.965, 10.301], [4.69, 0.679, 9.863], [10.488, 4.592, 6.772], [1.016, 7.548, 5.361], [10.164, 3.71, 9.79], [3.54, 8.05, 5.989], [9.413, 3.357, 6.916], [4.404, 8.344, 13.648], [9.638, 0.743, 14.218], [0.295, 0.471, 7.974], [7.761, 1.559, 12.298], [10.304, 8.426, 6.03], [4.94, 7.73, 12.282], [1.853, 0.997, 5.935], [10.473, 8.898, 11.664], [1.237, 2.736, 15.544], [1.836, 2.621, 11.556], [2.274, 3.782, 12.558], [8.469, 0.311, 13.156], [9.912, 2.078, 6.048], [6.963, 6.157, 5.992], [6.528, 3.652, 10.909], [0.91, 4.6, 9.241], [3.625, 4.202, 6.093], [1.872, 6.428, 7.492], [2.89, 6.355, 11.583], [7.659, 8.49, 9.337], [3.88, 8.449, 10.122], [5.829, 4.593, 9.727], [9.117, 9.747, 12.087], [3.558, 1.579, 7.862], [3.666, 2.724, 5.404], [1.79, 5.567, 14.608], [4.893, 9.578, 9.493], [7.264, 10.174, 14.026], [4.324, 0.111, 5.788], [2.386, 6.914, 6.009], [5.187, 4.408, 6.46], [7.48, 7.823, 7.895], [8.942, 6.31, 11.178], [4.714, 9.126, 6.333], [2.556, 3.998, 7.316], [10.19, 7.278, 11.518], [8.211, 4.876, 13.714], [6.656, 2.755, 12.286], [2.214, 1.331, 12.565], [6.7, 4.818, 6.838], [1.29, 4.928, 7.728], [9.652, 4.236, 13.854], [8.758, 9.662, 9.155], [6.414, 5.776, 23.609], [1.164, 8.53, 21.848], [3.256, 9.931, 17.008], [1.156, 5.802, 21.657], [10.266, 5.008, 16.624], [9.751, 1.972, 19.546], [7.032, 3.788, 13.482], [4.668, 8.532, 21.836], [4.667, 0.557, 21.651], [6.414, 0.526, 23.604], [2.882, 8.04, 17.049], [2.912, 5.777, 23.603], [9.917, 9.65, 22.146], [8.162, 1.813, 23.241], [3.002, 7.832, 14.305], [8.163, 7.062, 23.238], [2.723, 2.993, 17.022], [2.158, 1.12, 17.609], [9.389, 2.129, 16.869], [4.664, 1.814, 23.235], [4.663, 3.28, 21.846], [4.762, 1.53, 19.697], [4.452, 3.15, 18.268], [9.914, 8.214, 23.673], [2.914, 2.022, 20.258], [4.724, 5.119, 18.865], [6.412, 8.217, 23.66], [6.214, 9.039, 18.254], [4.664, 7.067, 23.23], [5.04, 5.936, 16.892], [6.412, 2.967, 23.67], [9.973, 4.841, 19.916], [1.16, 3.278, 21.845], [9.911, 5.773, 23.609], [8.17, 8.527, 21.848], [9.051, 6.73, 16.577], [9.909, 4.396, 22.138], [9.911, 2.965, 23.666], [2.692, 4.965, 17.229], [7.721, 5.682, 15.092], [7.845, 6.115, 19.546], [2.91, 4.398, 22.138], [10.423, 7.677, 15.481], [2.917, 8.216, 23.66], [9.681, 3.628, 18.118], [9.917, 0.524, 23.617], [8.11, 0.712, 19.529], [1.186, 3.241, 18.419], [2.911, 2.966, 23.665], [2.917, 9.649, 22.134], [8.169, 0.551, 21.66], [4.665, 5.802, 21.653], [2.994, 4.98, 19.936], [1.162, 1.813, 23.237], [2.918, 0.525, 23.602], [4.34, 9.981, 13.618], [5.601, 7.841, 14.647], [7.372, 7.979, 16.54], [0.145, 0.977, 15.88], [6.414, 4.398, 22.14], [8.16, 3.273, 21.846], [1.161, 7.064, 23.237], [8.129, 5.063, 17.909], [3.778, 1.938, 15.33], [8.161, 5.801, 21.656], [1.255, 1.371, 19.555], [9.101, 7.458, 18.499], [6.659, 2.007, 19.71], [1.159, 0.555, 21.656], [5.2, 9.703, 16.432], [6.42, 9.649, 22.135], [3.176, 6.368, 15.985], [6.681, 9.216, 15.383], [1.05, 9.071, 12.82], [4.486, 10.335, 18.685], [1.24, 5.541, 19.728], [3.775, 1.27, 13.627], [6.333, 4.692, 19.968], [1.221, 8.63, 14.55], [0.303, 8.801, 18.742], [7.627, 10.328, 17.827], [5.932, 6.078, 15.263], [10.482, 9.871, 17.258], [5.159, 2.143, 12.688], [2.901, 5.381, 13.108], [9.748, 9.725, 20.023], [6.629, 9.751, 20.086], [4.363, 5.458, 14.399], [0.486, 4.358, 15.048], [1.884, 10.194, 15.377], [0.312, 2.726, 10.94], [1.156, 7.137, 18.904], [6.175, 7.119, 19.052], [1.815, 9.828, 19.302]]}, "structure_after_r2SCAN": {"cell_angstrom": [10.5, 10.5, 29.0], "elements": "O O Si O O O O Si O O O Si O O O Si O Si Si O O O O O O O Si O Si Si O O O Si O O Si O Si O Si O O O O Si O O Si O Si O O O O Si O O Si O O Si Si O O Si Si O Si Si O O O O Hf O O O O O O O O O Hf Hf O Hf Hf O O Hf O Hf O O O Hf O Hf Hf O O O O O O Hf Hf O O O Hf Hf O O Hf O Hf O O Hf O O O Hf O O O O Hf Hf O Hf O O O Hf O O O O Hf Hf Ga O O Ga Nb O Ga Nb O Ga O O Ga O O O Ga O O O O O", "tags": "1000100110000110010010110010011010101111100110011111001110000100111100112212111222122212111221121121212122212211121212112222122111122211211121211111111111111111111111", "positions_angstrom": [[6.376, 9.25, 9.971], [10.329, 9.98, 5.552], [3.38, 1.358, 6.255], [6.757, 5.049, 8.449], [0.594, 9.408, 10.147], [6.169, 8.656, 5.752], [4.841, 9.188, 7.934], [4.171, 7.159, 10.887], [8.097, 6.028, 12.488], [3.032, 5.545, 5.327], [8.821, 7.913, 5.628], [7.364, 7.682, 6.295], [7.902, 3.769, 6.48], [7.99, 7.251, 10.239], [2.763, 2.433, 10.245], [0.332, 0.782, 6.37], [10.494, 8.426, 7.66], [4.002, 2.123, 9.287], [10.331, 9.633, 8.75], [9.469, 2.91, 8.476], [9.236, 4.893, 10.469], [4.723, 3.605, 9.076], [5.109, 6.027, 10.171], [4.715, 0.727, 9.856], [10.488, 4.592, 6.772], [1.016, 7.548, 5.361], [10.159, 3.734, 9.789], [3.54, 8.05, 5.989], [9.413, 3.357, 6.916], [4.524, 8.463, 13.467], [9.764, 0.964, 14.05], [0.295, 0.471, 7.974], [7.807, 1.705, 12.182], [10.304, 8.426, 6.03], [5.022, 7.748, 12.141], [1.853, 0.997, 5.935], [10.506, 8.95, 11.608], [1.45, 3.023, 15.345], [1.86, 2.698, 11.542], [2.346, 3.884, 12.492], [8.579, 0.488, 13.028], [9.912, 2.078, 6.048], [6.963, 6.157, 5.992], [6.474, 3.763, 10.944], [0.914, 4.608, 9.238], [3.625, 4.202, 6.093], [1.872, 6.428, 7.492], [2.879, 6.455, 11.502], [7.651, 8.52, 9.322], [3.838, 8.544, 10.092], [5.799, 4.632, 9.707], [9.194, 9.869, 12.003], [3.558, 1.579, 7.862], [3.666, 2.724, 5.404], [1.836, 5.841, 14.446], [4.893, 9.633, 9.476], [7.382, 10.369, 13.905], [4.324, 0.111, 5.788], [2.386, 6.914, 6.009], [5.187, 4.408, 6.46], [7.48, 7.823, 7.895], [8.941, 6.355, 11.151], [4.714, 9.126, 6.333], [2.556, 3.998, 7.316], [10.174, 7.337, 11.518], [8.226, 4.952, 13.676], [6.641, 2.838, 12.293], [2.224, 1.434, 12.569], [6.7, 4.818, 6.838], [1.29, 4.928, 7.728], [9.689, 4.358, 13.785], [8.76, 9.68, 9.149], [6.542, 6.112, 23.365], [1.292, 8.866, 21.604], [3.383, 10.334, 16.754], [1.283, 6.138, 21.413], [10.359, 5.245, 16.457], [9.848, 2.283, 19.355], [7.061, 3.838, 13.506], [4.796, 8.868, 21.593], [4.794, 0.893, 21.408], [6.542, 0.862, 23.36], [2.901, 8.446, 16.774], [3.039, 6.113, 23.359], [10.044, 9.986, 21.902], [8.29, 2.149, 22.997], [3.116, 8.021, 14.131], [8.291, 7.398, 22.995], [2.821, 3.289, 16.939], [2.073, 1.41, 17.361], [9.57, 2.391, 16.676], [4.792, 2.151, 22.991], [4.79, 3.616, 21.602], [4.938, 1.892, 19.466], [4.589, 3.529, 18.086], [10.042, 8.551, 23.429], [3.04, 2.309, 19.936], [4.886, 5.496, 18.746], [6.54, 8.553, 23.416], [6.32, 9.339, 18.025], [4.791, 7.403, 22.986], [5.068, 6.272, 16.783], [6.539, 3.303, 23.426], [10.063, 5.162, 19.698], [1.288, 3.614, 21.602], [10.039, 6.109, 23.365], [8.298, 8.863, 21.604], [9.157, 6.97, 16.4], [10.037, 4.733, 21.895], [10.038, 3.301, 23.422], [2.674, 5.256, 17.039], [7.767, 5.819, 15.021], [8.009, 6.446, 19.345], [3.038, 4.734, 21.895], [10.554, 7.906, 15.348], [3.045, 8.552, 23.416], [9.744, 3.9, 17.935], [10.045, 0.86, 23.374], [8.246, 0.98, 19.273], [1.277, 3.585, 18.301], [3.039, 3.302, 23.422], [3.045, 9.985, 21.891], [8.297, 0.887, 21.417], [4.793, 6.138, 21.409], [3.122, 5.278, 19.742], [1.29, 2.149, 22.994], [3.046, 0.861, 23.358], [4.478, 10.092, 13.398], [5.732, 7.981, 14.46], [7.475, 8.175, 16.385], [0.327, 1.261, 15.687], [6.542, 4.734, 21.896], [8.288, 3.61, 21.602], [1.288, 7.4, 22.993], [8.227, 5.36, 17.728], [3.901, 1.853, 15.431], [8.289, 6.137, 21.413], [1.338, 1.642, 19.356], [9.266, 7.754, 18.307], [6.854, 2.342, 19.37], [1.287, 0.891, 21.413], [5.31, 9.859, 16.228], [6.548, 9.986, 21.891], [3.204, 6.668, 15.846], [6.782, 9.368, 15.193], [1.137, 9.167, 12.688], [4.622, 10.765, 18.392], [1.362, 5.749, 19.442], [3.758, 1.297, 13.654], [6.498, 5.004, 19.773], [1.359, 8.844, 14.417], [0.51, 9.062, 18.498], [7.77, 10.557, 17.585], [5.983, 6.245, 15.154], [10.696, 10.093, 16.986], [5.157, 2.223, 12.746], [2.97, 5.494, 13.018], [9.935, 10.053, 19.763], [6.705, 10.11, 19.848], [4.406, 5.608, 14.34], [0.588, 4.594, 14.888], [2.094, 10.508, 15.022], [0.318, 2.784, 10.96], [1.311, 7.378, 18.668], [6.303, 7.433, 18.889], [1.989, 10.106, 19.112]]}, "run_times": ["melt and quench of 2 cells with the learned potential PET-MAD, 64 runs (166 atoms): 2,062 to 4,913 s each on 4 vCPUs (AMD EPYC, Intel Xeon).", "r²SCAN relaxation, 128 runs (166 atoms): 105 to 1,262 s each on 16 vCPUs (AMD EPYC, Intel Xeon).", "HSE06 single point, 4 runs (166 atoms): 441 to 734 s each on 16 vCPUs (AMD EPYC)."]}